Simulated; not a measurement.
{"formula": "Ti6Bi2As", "space_group": "P-62m", "property": "surface energy and work function", "of": {"face": "(0 0 0 1)", "terminations": ["Ti3As, with Ti3Bi2 at 1.84 Å beneath it as cut", "Ti3Bi2, with Ti3As at 1.84 Å beneath it as cut"]}, "method": {"name": "r²SCAN on a slab", "program": "dft", "known_error": "In our r²SCAN tests, work functions were 0.2 eV too low on average and up to 0.7 (37 faces of 16 crystals), and five elements' mean surface energies within 21% of measurement; compounds' are untested."}, "notes": ["The surface stress is rough: in our test on one face of a metal, it went from 0.8 to 1.9 N/m with the mesh and the thickness.", "The cut breaks 19.7 Ti–Ti (2.99 to 3.39 Å), 13.1 Ti–Bi (2.95 Å) and 6.6 Ti–As (2.53 Å) bonds per nm², for the two new faces together.", "The slab's two sides differ, so its energy and stress are their means, and any pair of numbers is in the order of the terminations.", "The slab is bare and stoichiometric. A learned potential (PET-OMat) chose its cut and starting positions, from which r²SCAN relaxed it, with its middle held. A reconstruction may have been missed, and no other thickness was tried.", "The values leave out spin–orbit coupling."], "values": {"mean_surface_energy_J_per_m2": 1.57, "work_function_eV": [2.77, 4.04], "mean_tensile_surface_stress_averaged_over_directions_N_per_m": 0.5, "outer_atoms_move_out_from_slab_middle_A": [{"Ti": -0.3, "As": 0.1}, {"Ti": -0.1, "Bi": 0.23}]}, "structure": {"cell": {"a": 7.265, "c": 3.674}, "sites": [["Ti", "3f", 0.2388, 0, 0], ["Ti", "3g", 0.6308, 0, 0.5], ["Bi", "2c", "1/3", "2/3", 0], ["As", "1b", 0, 0, 0.5]], "relaxed_in": "r²SCAN", "starting_structure": "a calculated one from the Alexandria database", "slab": {"atoms": 27, "thickness_A": 11.0, "surface_cell": {"a": 7.26, "b": 7.26, "gamma": 120.0}}}, "ground_state": {"method": "r²SCAN", "program": "dft", "energy_above_hull_meV_per_atom": 30, "magnetic_order": "none"}, "run_times": {"this_property": ["The learned potential PET-OMat, first guess at the structure, which DFT may not use (9 atoms): 10 s on 4 vCPUs (AMD EPYC).", "The learned potential PET-OMat, screening and relaxations of candidate slabs, 3 runs (at most 112 atoms): from 32 s (1 face) to 2.8 min (10 faces) on 16 vCPUs, summing to 4.2 min.", "r²SCAN relaxation in a fixed cell, 3 runs (cell with vacuum): from 28 s (27 atoms, 25 k-points, 4 steps) to 70 s (27 atoms, 30 k-points, 6 steps) on 16 vCPUs (Intel Xeon), summing to 2.4 min.", "r²SCAN single point, 3 runs (cell with vacuum): from 34 s (18 atoms, 120 k-points) to 69 s (27 atoms, 64 k-points) on 16 vCPUs (Intel Xeon), summing to 2.6 min.", "r²SCAN single point, 3 runs (9 atoms): from 40 s (1,152 k-points) to 2.2 min (1,350 k-points) on 4 vCPUs (Intel Xeon), summing to 5.1 min.", "Together these used 2.8 vCPU-hours.", "These runs were for 3 cuts of its faces together."]}}